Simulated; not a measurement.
{"formula": "WRu2Zn", "space_group": "P4/mmm", "property": "relaxed structure and formation energy", "method": {"name": "r²SCAN", "program": "dft", "known_error": "On alloys and other crystals with few anions or none in our tests, it missed measured formation enthalpies by 0.05 eV per atom and volumes by 1.5% on average. Its competing phases and elements may have used any of our builds. Put on one zero, their energies agreed within 0.13 meV per atom in nine of ten, but about one magnetic run in fifty ended in another state."}, "notes": ["A learned potential took the relaxation's first steps, and DFT finished it. No distortion of lower symmetry was looked for, except any that an order of spins or orbitals brings, so the crystal may be unstable against one.", "The values with spin–orbit coupling rest on a further run, with no atom moved. All the others leave it out.", "The hull is built from a list of measured and predicted phases of these elements, in the same method. Most of those were relaxed by a learned potential and then loosely by DFT, which in a few left the potential's cell as it was.", "In our tests the cohesive energies of 22 transition metals missed by 0.4 eV per atom on average, and a compound carries its elements' errors in proportion.", "The states at the Fermi level are averaged over about 0.1 eV.", "The formation energy is relative to bcc W, hcp Ru and hcp Zn."], "values": {"formation_energy_eV_per_atom": -0.118, "energy_above_hull_meV_per_atom": 57, "cohesive_energy_eV_per_atom": 5.63, "band_gap_eV": 0.0, "states_at_fermi_level_per_eV_per_atom": 0.47, "unenhanced_sommerfeld_coefficient_mJ_per_K2_per_mol_of_atoms": 1.11, "density_g_per_cm3": 13.27, "volume_Å3_per_atom": 14.12, "magnetic_order": "none", "formation_energy_with_spin_orbit_eV_per_atom": -0.113, "band_gap_with_spin_orbit_eV": 0.0, "states_at_fermi_level_with_spin_orbit_per_eV_per_atom": 0.49, "dimensions_of_bonding": 3, "is_polar": false, "nearest_neighbours_Å": {"Ru–Zn": 2.64, "W–Ru": 2.64}, "neighbours": {"W": "8 Ru at 2.64 Å, 2 Zn at 3.00 Å and 4 W at 3.07 Å", "Ru": "4 W at 2.64 Å, 4 Zn at 2.64 Å and 6 Ru (1 at 2.99, 1 at 3.00 and 4 at 3.07 Å)", "Zn": "8 Ru at 2.64 Å, 2 W at 3.00 Å and 4 Zn at 3.07 Å"}, "lowest_mixture_of_other_formulas": [{"formula": "WRu3", "space_group": "P6_3/mmc", "share_of_atoms": 0.556, "formation_energy_eV_per_atom": -0.051, "structure_is_from": "the Materials Project"}, {"formula": "RuZn3", "space_group": "I4/mmm", "share_of_atoms": 0.333, "formation_energy_eV_per_atom": -0.175, "structure_is_from": "the Materials Project"}, {"formula": "W", "share_of_atoms": 0.111}], "energy_above_that_mixture_meV_per_atom": -31}, "structure": {"cell": {"a": 3.07, "c": 5.992}, "sites": [["W", "1a", 0, 0, 0], ["Ru", "2h", 0.5, 0.5, 0.2494], ["Zn", "1b", 0, 0, 0.5]], "relaxed_in": "r²SCAN", "before_relaxation": {"source": "a calculated one from the Open Quantum Materials Database", "space_group": "P4/mmm", "cell": {"a": 3.085, "c": 6.075}, "sites": [["W", "1a", 0, 0, 0], ["Ru", "2h", 0.5, 0.5, 0.2492], ["Zn", "1b", 0, 0, 0.5]]}}, "notes_on_the_results": {"notes": ["The crystal lies 57 meV per atom above another structure of this formula, one from the Materials Project in space group Fm-3m. That structure has a formation energy of −0.175 eV per atom and 14.0 Å³ per atom, and is listed with 4 atoms in its primitive cell. On its own mesh of k-points, that structure's gap is zero in r²SCAN.", "No lower state came from starting with parallel spins."]}, "run_times": {"relaxation_and_ground_state": ["The learned potential PET-MAD, first guess at the structure, which DFT may not use (4 atoms): 11 s on 4 vCPUs (Intel Xeon).", "r²SCAN single point, 4 runs (4 atoms): from 5 s (512 k-points, light settings) to 11 s (512 k-points, spin-polarised, light settings) on 4 vCPUs (Intel Xeon), summing to 29 s.", "r²SCAN relaxation (4 atoms, 648 k-points, 5 steps): 10 s on 4 vCPUs (Intel Xeon).", "r²SCAN relaxation (4 atoms, 3,600 k-points, 5 steps): 12 s on 16 vCPUs (Intel Xeon).", "r²SCAN single point with band energies (4 atoms, 810 k-points, bands at 337 k-points): 16 s on 4 vCPUs (Intel Xeon).", "r²SCAN single point with density of states (4 atoms, 2,744 k-points): 15 s on 4 vCPUs (Intel Xeon).", "r²SCAN+SOC single point with density of states (4 atoms, 2,744 k-points): 21 s on 16 vCPUs (Intel Xeon).", "Together these used 14 vCPU-minutes."]}}